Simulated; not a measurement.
{"material": "ZrO2 with Mg on 6.25% of the cation sites and compensating vacancies on 3.12% of the O sites, as a (111) film at -2% biaxial strain", "series": ["ZrO2 with n Mg on cation sites and n anion vacancies, in a cell of 32 formula units, as a (111) film at -2% strain: the number n changes", "Fluorite oxides with 2 Mg on cation sites and 2 anion vacancies, in a cell of 32 formula units, as a (111) film at -2% strain: the host changes", "ZrO2 with 2 X on cation sites and 2 anion vacancies, in a cell of 32 formula units, as a (111) film at -2% strain: the element X changes", "ZrO2 with 2 Mg on cation sites and 2 anion vacancies, in a cell of 32 formula units, as a (111) film: the strain changes"], "method": "Plane-wave PAW DFT in our DFT code, with static nuclei, in a neutral periodic cell of 32 formula units, Zr30Mg2O62. Structures were searched with the learned potential PET-MAD, which also proposed the steps, and relaxed on r²SCAN+rVV10's forces at the k-point (¼, ¼, ¼). Values in r²SCAN, PBEsol and LDA are each relaxed again in that functional, on its own lattice, and HSE06's are single points on the r²SCAN+rVV10 structures. Energies, gaps and charges are taken on four k-points that include Γ, after a search for lower electronic states, which also tries spin in the main method, and in the others if the gap is narrow. A gap is between the last filled and the first empty level there, a defect's included. The smooth cutoff is centred at 570 eV, or 510 eV in HSE06. The film is a bulk cell with no surfaces, whose plane is held at this strain from the same composition's stress-free polar phase (positive is tensile). It can stretch and shear out of that plane. The polar phase's long axis is a, its polar and spacer layers alternate along b, and its polar axis is c. Space groups are those of the pure oxides. Each phase was tested for a plateau by relaxing its atoms further, towards 0.001 eV/Å, and then its cell if they moved, and any fall of over 0.5 meV per formula unit was kept. The cations are in one fixed quasi-random arrangement. Coordinations are Hoppe's effective ones, with their weighted bond lengths. PET-MAD tried each compensating vacancy or guest anion on each site in turn, separately in each stress-free phase. With several such vacancies that reaches only a few of their arrangements, so a phase's lowest one may lie several to tens of meV per formula unit under the one that is given. The search for the tetragonal phase leans against forms in which Hf and Zr lose their eighth bond, and of two searches for a sevenfold phase, one that keeps it whole is preferred to one that half collapses. Each rival phase is clamped to the same plane, in the lowest of the orientations that fit it best. The polar phase has the film's named orientation, and is listed again in its own lowest one, which is the fair match for its rivals. Lattices are in the first one's axes. The orientations that are tried follow the pure phase's shape and symmetry, so with dopants or vacancies an untried one can lie lower. The other methods keep the main one's orientations, which needn't be their lowest, as the functionals differ in how far they favour a denser one. A phase that wasn't found may last in an orientation that fits less well. Two cells' levels are lined up by the mean electrostatic potential at their O atoms. There is no vibrational, surface or interface energy.", "known_errors": ["The checks against measurements give mean differences, for r²SCAN+rVV10 unless another method is named. Our marks were set beforehand. A value's is in brackets, and changes between compositions or stresses have to be within 50% of their size, with 80% going the right way.", "The polar phase's lattice constants, against measured ones of HfO2 with Ce, Y or Zr and of ZrO2: 0.6% off on 16 values (mark 1%). This met our marks.", "The HSE06 gap, against a film of Hf0.5Zr0.5O2: 6% too high on 1 value (mark 10%). This met our marks.", "The tetragonal phase's energy over the monoclinic's at 0 K, against the heats of that change in hot HfO2 and ZrO2: 28% too high on 2 values (mark 30%); the change is 98% off. This missed our marks.", "Whether the dopants with which one lab found a high remanent polarisation (Y, La, Sr, Ba, Nd, Sm and Er) favour polar over monoclinic HfO2, at 6.25%, more than those with a low one (Al, Ga, In, Mg, Co and Ni): 42 of 42 pairs go the right way. This met our marks. The order within either group wasn't tested.", "Which way HfO2's phases move with more Y, Sr, Ba, Mg or Ce, against experiment: 5 of 6 go the right way. This met our marks. The wrong one is Mg's.", "Other dopants weren't checked, nor the effects of vacancies or strain.", "VASP's r²SCAN+rVV10 differs by 6% on 23 energies (of 36 meV per formula unit on average).", "In undoped crystals, on 33 energies (of 47 meV per formula unit on average), the differences from the RPA are 6% for r²SCAN+rVV10, 33% for r²SCAN, 13% for PBEsol, 35% for LDA and 50% for HSE06.", "A doped cell's stress-free phases are searched twice, the second time harder. So a lower form may remain.", "Another quasi-random arrangement of the dopants changed 84 energies between phases by 24% on average, and 28 meV per formula unit at most."], "energy_over_the_antipolar_phase_meV_per_formula_unit": {"tetragonal (P4₂/nmc)": {"r²SCAN+rVV10": -3.7, "r²SCAN": -1.9, "PBEsol": -6.4, "HSE06": -4.3, "methods_agree_on_the_sign": "too close to tell among these, but there is no value in LDA"}}, "lowest_of_these": {"r²SCAN+rVV10": "tetragonal", "r²SCAN": "tetragonal or antipolar (within 2 meV)", "PBEsol": "tetragonal", "HSE06": "tetragonal"}, "phases": {"polar orthorhombic (Pca2₁)": {"search": "PET-MAD relaxed 17 starts, of which 17 kept this phase, and r²SCAN+rVV10 refined 3.", "not_found": "In r²SCAN+rVV10 it relaxed to a structure nearer to the tetragonal phase. It ended 0.18 Å rms from the pure tetragonal phase, with 0 atoms over 0.7 Å from its sites, and 10% of the way to the polar phase. That end lies at +2.7 meV per formula unit from the antipolar phase."}, "monoclinic (P2₁/c)": {"search": "PET-MAD relaxed 2 starts, of which 0 kept this phase, and r²SCAN+rVV10 refined 1.", "not_found": "In r²SCAN+rVV10 it relaxed to a structure nearer to the tetragonal phase. It ended 0.19 Å rms from the pure tetragonal phase, with 0 atoms over 0.7 Å from its sites, and 10% of the way to the polar phase. That end lies at +2.5 meV per formula unit from the antipolar phase."}, "antipolar orthorhombic (Pbca)": {"search": "PET-MAD relaxed 22 starts, of which 22 kept this phase, and r²SCAN+rVV10 refined 4.", "r²SCAN+rVV10": {"a_b_c_A": [5.191, 5.086, 5.025], "angles_deg": [88.3, 89.0, 88.0], "volume_per_cation_site_A3": 33.13, "by_element": {"Mg": {"coordination": 5.7, "bond_A": 2.111, "bader_charge_e": 1.77}, "Zr": {"coordination": 6.7, "bond_A": 2.135, "bader_charge_e": 2.68}, "O": {"coordination": 3.4, "bond_A": 2.133, "bader_charge_e": -1.35}}, "mean_stress_in_the_plane_GPa": -4.3}, "r²SCAN": {"a_b_c_A": [5.204, 5.098, 5.038], "angles_deg": [88.3, 89.1, 88.1]}, "PBEsol": {"a_b_c_A": [5.181, 5.076, 5.015], "angles_deg": [88.3, 89.0, 88.0]}, "gap_eV": {"r²SCAN+rVV10": 4.16, "r²SCAN": 4.17, "PBEsol": 3.66, "HSE06": 5.28}, "lowest_sites_found": [{"what": "anion vacancy", "bonded_sites": ["Mg", "Zr", "Zr"], "nearest_dopant_A": 2.2, "nearest_vacancy_A": 4.7}, {"what": "anion vacancy", "bonded_sites": ["Mg", "Zr", "Zr"], "nearest_dopant_A": 2.0, "nearest_vacancy_A": 4.7}]}, "tetragonal (P4₂/nmc)": {"search": "PET-MAD relaxed 19 starts, of which 19 kept this phase, and r²SCAN+rVV10 refined 4.", "r²SCAN+rVV10": {"a_b_c_A": [5.08, 5.071, 5.142], "angles_deg": [87.2, 89.0, 89.4], "volume_per_cation_site_A3": 33.07, "by_element": {"Mg": {"coordination": 5.1, "bond_A": 2.073, "bader_charge_e": 1.77}, "Zr": {"coordination": 6.7, "bond_A": 2.15, "bader_charge_e": 2.69}, "O": {"coordination": 3.4, "bond_A": 2.147, "bader_charge_e": -1.36}}, "mean_stress_in_the_plane_GPa": -2.6, "rms_shift_from_the_pure_phase_A": 0.17, "share_of_Hf_and_Zr_with_eight_bonds_of_those_that_vacancies_allow": 0.98}, "r²SCAN": {"a_b_c_A": [5.095, 5.087, 5.175], "angles_deg": [86.9, 88.8, 89.4]}, "PBEsol": {"a_b_c_A": [5.07, 5.061, 5.127], "angles_deg": [87.2, 89.0, 89.4]}, "gap_eV": {"r²SCAN+rVV10": 4.53, "r²SCAN": 4.56, "PBEsol": 3.97, "HSE06": 5.66}, "lowest_sites_found": [{"what": "anion vacancy", "bonded_sites": ["Mg", "Zr", "Zr", "Zr"], "nearest_dopant_A": 2.0, "nearest_vacancy_A": 5.7}, {"what": "anion vacancy", "bonded_sites": ["Mg", "Zr", "Zr", "Zr"], "nearest_dopant_A": 2.0, "nearest_vacancy_A": 5.7}]}, "best-oriented polar": {"search": "PET-MAD relaxed 22 starts, of which 17 kept this phase, and r²SCAN+rVV10 refined 3.", "not_found": "In r²SCAN+rVV10 it relaxed to a structure nearer to the tetragonal phase. It ended 0.18 Å rms from the pure tetragonal phase, with 0 atoms over 0.7 Å from its sites, and 10% of the way to the polar phase. That end lies at +2.7 meV per formula unit from the antipolar phase."}, "non-polar orthorhombic (Pbcn)": {"not_found": "It wasn't found without stress, so it wasn't tried as a film."}}, "r²SCAN+rVV10_structure_of_the_polar_start's_end": {"cell_A": [[10.34, 0.209, 0.144], [0.072, 10.141, 0.144], [0.072, 0.209, 10.133]], "fractional_positions": {"Mg": "0.0037 0.0026 0.0185; 0.2491 0.5241 0.2670", "Zr": "0.0076 0.0064 0.5148; 0.9846 0.2394 0.2469; 0.9990 0.2548 0.7627; 0.0036 0.5044 0.0226; 0.9935 0.5123 0.5224; 0.0048 0.7522 0.2616; 0.0015 0.7637 0.7809; 0.2460 0.0034 0.2576; 0.2560 0.9932 0.7692; 0.2321 0.2349 0.9973; 0.2592 0.2355 0.5229; 0.2611 0.5093 0.7724; 0.2476 0.7503 0.0233; 0.2504 0.7459 0.5141; 0.4978 0.9994 0.0150; 0.4959 0.9850 0.5063; 0.5039 0.2344 0.2725; 0.5025 0.2550 0.7621; 0.5086 0.5100 0.0049; 0.4835 0.4890 0.4969; 0.4981 0.7356 0.2632; 0.5025 0.7488 0.7559; 0.7551 0.9990 0.2730; 0.7563 0.0107 0.7766; 0.7409 0.2483 0.0180; 0.7528 0.2569 0.5229; 0.7588 0.5084 0.2786; 0.7616 0.5172 0.7762; 0.7516 0.7616 0.0240; 0.7603 0.7662 0.5312", "O": "0.1340 0.1229 0.1398; 0.1098 0.1497 0.3904; 0.1525 0.1104 0.6390; 0.1041 0.1227 0.8890; 0.1178 0.3715 0.1387; 0.0999 0.3540 0.5908; 0.1471 0.3664 0.8614; 0.1421 0.6280 0.1382; 0.1048 0.6148 0.3887; 0.1528 0.6103 0.6359; 0.1110 0.6184 0.8907; 0.1051 0.8748 0.1379; 0.1501 0.8803 0.3884; 0.1037 0.8657 0.6344; 0.1550 0.8627 0.8809; 0.3837 0.1463 0.1326; 0.3592 0.1119 0.3862; 0.4049 0.1261 0.6326; 0.3538 0.1242 0.8798; 0.3679 0.3690 0.3726; 0.3490 0.3707 0.6441; 0.3904 0.3760 0.9121; 0.3944 0.6131 0.1392; 0.3532 0.6245 0.3900; 0.4052 0.6201 0.6376; 0.3626 0.6320 0.8863; 0.3520 0.8797 0.1360; 0.3998 0.8656 0.3868; 0.3550 0.8695 0.6363; 0.4066 0.8794 0.8861; 0.6385 0.1193 0.1513; 0.6093 0.1190 0.4041; 0.6547 0.1435 0.6583; 0.5989 0.1384 0.9044; 0.5695 0.3624 0.1290; 0.6424 0.3647 0.3777; 0.5961 0.3806 0.6274; 0.6477 0.3854 0.8827; 0.6496 0.6168 0.1387; 0.6010 0.6117 0.3876; 0.6555 0.6384 0.6468; 0.6136 0.6393 0.8914; 0.5975 0.8696 0.1425; 0.6480 0.8678 0.3941; 0.6085 0.8878 0.6468; 0.6514 0.8913 0.9011; 0.8839 0.1193 0.1306; 0.8552 0.1315 0.3834; 0.9041 0.1375 0.6291; 0.8468 0.1521 0.8741; 0.8426 0.3717 0.1406; 0.9122 0.3837 0.3836; 0.8490 0.3880 0.6408; 0.9056 0.3898 0.8892; 0.9004 0.6165 0.1542; 0.8488 0.6308 0.4040; 0.9043 0.6374 0.6530; 0.8602 0.6361 0.9022; 0.8467 0.8596 0.1619; 0.9041 0.8804 0.4005; 0.8587 0.8884 0.6505; 0.8997 0.8871 0.9022"}}, "notes_on_the_results": {"doubts": ["In LDA the stress-free polar phase wasn't kept, so it has no film."]}, "run_times": ["one phase's search with PET-MAD, and its r²SCAN+rVV10 relaxations in our DFT code, 10 runs (94 atoms): 990 to 9,045 s each on 4 vCPUs (AMD EPYC).", "tighter r²SCAN+rVV10 relaxations of the phases in our DFT code, 3 runs (94 atoms): 47 to 329 s each on 8 vCPUs (AMD EPYC 9755, Intel Xeon).", "one phase's r²SCAN+rVV10 relaxations in our DFT code as a clamped film, with starts and steps from PET-MAD, 5 runs (94 atoms): 389 to 810 s each on 8 vCPUs (AMD EPYC 9755, Intel Xeon).", "r²SCAN+rVV10 single points in our DFT code, with a search for lower electronic states and Bader charges (94 atoms): 747 s on 8 vCPUs (AMD EPYC 9755).", "the phases, bands and saddle relaxed again in r²SCAN, in our DFT code, with steps from PET-MAD (94 atoms): 233 s on 8 vCPUs (AMD EPYC 9755).", "tighter r²SCAN relaxations of the phases in our DFT code (94 atoms): 107 s on 8 vCPUs (AMD EPYC 9755).", "r²SCAN single points in our DFT code, with a search for lower electronic states (94 atoms): 150 s on 8 vCPUs (AMD EPYC 9755).", "the phases, bands and saddle relaxed again in PBEsol, in our DFT code, with steps from PET-MAD (94 atoms): 98 s on 8 vCPUs (AMD EPYC 9755).", "tighter PBEsol relaxations of the phases in our DFT code (94 atoms): 71 s on 8 vCPUs (AMD EPYC 9755).", "PBEsol single points in our DFT code, with a search for lower electronic states (94 atoms): 38 s on 8 vCPUs (AMD EPYC 9755).", "the phases, bands and saddle relaxed again in LDA, in our DFT code, with steps from PET-MAD (94 atoms): 198 s on 8 vCPUs (AMD EPYC 9755).", "HSE06 single points in our DFT code, with a search for lower electronic states (94 atoms): 17 s on one H100."]}